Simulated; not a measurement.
{"formula": "Ta2GeC", "space_group": "R3m", "property": "relaxed structure and formation energy", "method": {"name": "r²SCAN", "program": "dft", "known_error": "On alloys and other crystals with few anions or none in our tests, it missed measured formation enthalpies by 0.05 eV per atom and volumes by 1.5% on average. Its competing phases and elements may have used any of our builds. Put on one zero, their energies agreed within 0.13 meV per atom in nine of ten, but about one magnetic run in fifty ended in another state."}, "notes": ["A learned potential took the relaxation's first steps, and DFT finished it. No distortion of lower symmetry was looked for, except any that an order of spins or orbitals brings, so the crystal may be unstable against one.", "The values with spin–orbit coupling rest on a further run, with no atom moved. All the others leave it out.", "The hull is built from a list of measured and predicted phases of these elements, in the same method. Most of those were relaxed by a learned potential and then loosely by DFT, which in a few left the potential's cell as it was.", "In our tests the cohesive energies of 22 transition metals missed by 0.4 eV per atom on average, and a compound carries its elements' errors in proportion.", "The states at the Fermi level are averaged over about 0.1 eV.", "A label such as Ta1 counts that element's sites, in the structure's order.", "The formation energy is relative to bcc Ta, diamond Ge and graphite."], "structure": {"cell": {"a": 3.227, "c": 18.747}, "sites": [["Ta", "3a", 0, 0, 0], ["Ta", "3a", 0, 0, 0.2074], ["Ge", "3a", 0, 0, 0.4367], ["C", "3a", 0, 0, 0.6055]], "relaxed_in": "r²SCAN", "before_relaxation": {"source": "a calculated one from the Alexandria database", "space_group": "R3m", "cell": {"a": 3.223, "c": 19.148}, "sites": [["Ta", "3a", 0, 0, 0], ["Ta", "3a", 0, 0, 0.2093], ["Ge", "3a", 0, 0, 0.4376], ["C", "3a", 0, 0, 0.6059]]}}, "values": {"formation_energy_eV_per_atom": -0.504, "energy_above_hull_meV_per_atom": 32, "cohesive_energy_eV_per_atom": 7.36, "band_gap_eV": 0.0, "states_at_fermi_level_per_eV_per_atom": 0.23, "unenhanced_sommerfeld_coefficient_mJ_per_K2_per_mol_of_atoms": 0.55, "density_g_per_cm3": 13.16, "volume_Å3_per_atom": 14.09, "magnetic_order": "none", "formation_energy_with_spin_orbit_eV_per_atom": -0.505, "band_gap_with_spin_orbit_eV": 0.0, "states_at_fermi_level_with_spin_orbit_per_eV_per_atom": 0.23, "dimensions_of_bonding": 3, "is_polar": true, "nearest_neighbours_Å": {"Ta–C": 2.19, "Ta–Ge": 2.69}, "neighbours": {"Ta1": "3 C at 2.19 Å, 3 Ge at 2.69 Å and 9 Ta (3 at 3.01 and 6 at 3.23 Å)", "Ta2": "3 C at 2.22 Å, 3 Ge at 2.70 Å and 9 Ta (3 at 3.01 and 6 at 3.23 Å)", "Ge": "6 Ta (3 at 2.69 and 3 at 2.70 Å) [trigonal prism]", "C": "6 Ta (3 at 2.19 and 3 at 2.22 Å) [CTa₆ octahedron, angles 86 to 95°]"}, "shortest_distances_of_other_pairs_Å": {"Ge–Ge": 3.23}, "lowest_mixture_of_other_formulas": [{"formula": "Ta6C5", "space_group": "P3_112", "share_of_atoms": 0.5, "formation_energy_eV_per_atom": -0.718, "structure_is_by_analogy": true}, {"formula": "Ta10Ge6C", "space_group": "P-31m", "share_of_atoms": 0.386, "formation_energy_eV_per_atom": -0.458, "structure_is_by_analogy": true}, {"formula": "Ge", "share_of_atoms": 0.114}], "energy_above_that_mixture_meV_per_atom": 32}, "notes_on_the_results": {"notes": ["Through its 3 C, each Ta shares edges with 3 Ta, and corners with 9 Ta (Ta–C–Ta 93 to 179°). That count leaves out Ge.", "Another structure of this formula, one built by analogy with a form of Nb₂GeC, in space group P6_3/mmc, lies 30 meV per atom below the crystal. That structure has a formation energy of −0.535 eV per atom and 14.1 Å³ per atom, and is listed with 8 atoms in its primitive cell. On its own mesh of k-points, that structure's gap is zero in r²SCAN.", "No lower state came from starting with parallel spins.", "Its electrons could fill whole bands, but these overlap the next by at least 0.97 eV."]}, "run_times": {"relaxation_and_ground_state": ["The learned potential PET-MAD, first guess at the structure, which DFT may not use (4 atoms): 14 s on 4 vCPUs (AMD EPYC).", "r²SCAN single point, 4 runs (4 atoms): from 5 s (578 k-points, light settings) to 10 s (578 k-points, spin-polarised, light settings) on 4 vCPUs, summing to 27 s.", "r²SCAN relaxation (4 atoms, 722 k-points, 7 steps): 10 s on 4 vCPUs (AMD EPYC).", "r²SCAN relaxation (4 atoms, 4,624 k-points, 4 steps): 24 s on 16 vCPUs (Intel Xeon).", "r²SCAN single point with band energies (4 atoms, 864 k-points, bands at 396 k-points): 19 s on 4 vCPUs (Intel Xeon).", "r²SCAN single point with density of states (4 atoms, 2,700 k-points): 49 s on 4 vCPUs (Intel Xeon).", "r²SCAN+SOC single point with density of states (4 atoms, 2,700 k-points): 11 s on 16 vCPUs (AMD EPYC).", "Together these used 17 vCPU-minutes."]}}